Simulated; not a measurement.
{"formula": "La(CO3)F", "space_group": "P-62m", "property": "electric field gradients and quadrupole couplings", "method": {"name": "r²SCAN", "program": "dft", "known_error": "In our tests on 74 crystals, 83 quadrupole couplings of various elements lay typically 10% from the measured ones, and within 25% four times in five, though small ones can be far off."}, "notes": ["The gradients are for atoms at rest. Vzz is the tensor's principal value of largest size. A coupling is the size of eQVzz/h, for the isotope's tabulated quadrupole moment Q (Stone, IAEA, INDC(NDS)-0833, 2021). A site's number counts its element's sites in the structure's order.", "The remaining notes are on the crystal's structure and ground state.", "The gap in r²SCAN is typically 20 to 30% too narrow, by our tests."], "caution": "Some of these results are doubtful; see the notes after them.", "structure": {"cell": {"a": 7.255, "c": 4.922}, "sites": [["La", "3f", 0.3272, 0, 0], ["C", "3g", 0.6014, 0, 0.5], ["O", "3g", 0.423, 0, 0.5], ["O", "6i", 0.6851, 0, 0.2714], ["F", "1a", 0, 0, 0], ["F", "2c", "1/3", "2/3", 0]], "relaxed_in": "r²SCAN", "starting_structure": "a calculated one from the Materials Project"}, "values": {"sites": {"La": {"Vzz_1e21_V_per_m2": 1.04, "asymmetry": 0.83, "Vzz_axis": "along c", "isotope": "139La", "quadrupole_coupling_size_MHz": 5.19, "highest_NQR_line_MHz": 1.03}, "C": {"Vzz_1e21_V_per_m2": 3.16, "asymmetry": 0.08}, "O1": {"Vzz_1e21_V_per_m2": 10.7, "asymmetry": 0.72, "isotope": "17O", "quadrupole_coupling_size_MHz": 6.62, "highest_NQR_line_MHz": 1.83}, "O2": {"Vzz_1e21_V_per_m2": -11.9, "asymmetry": 0.98, "isotope": "17O", "quadrupole_coupling_size_MHz": 7.37, "highest_NQR_line_MHz": 1.96}, "F1": {"Vzz_1e21_V_per_m2": -3.92, "asymmetry": 0.0}, "F2": {"Vzz_1e21_V_per_m2": -2.2, "asymmetry": 0.0}}}, "ground_state": {"method": "r²SCAN", "program": "dft", "energy_above_hull_meV_per_atom": 0, "magnetic_order": "none"}, "notes_on_the_results": {"notes": ["Where the asymmetry is near 1, Vzz's sign and axis say little."]}, "run_times": {"this_property": ["r²SCAN single point with electric field gradients (18 atoms, 200 k-points): 10 s on 4 vCPUs (AMD EPYC)."]}}